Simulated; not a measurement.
{"formula": "Na5InS4", "space_group": "P2_1/m", "property": "band gap under pressure", "method": {"name": "r²SCAN, from cells of slightly less and more volume with the shape and atoms relaxed, at 0 K", "program": "dft", "known_error": "In our tests of r²SCAN on nine mostly stiff crystals without moments, the gap's dE/d ln V was on average 1.0 eV from the measured one and its dE/dP 7 meV per GPa, though a soft crystal's error per GPa can be many times that."}, "notes": ["The remaining notes are on the crystal's structure and ground state.", "The gap in r²SCAN is typically 20 to 30% too narrow, by our tests."], "caution": "Some of these results are doubtful; see the notes after them.", "structure": {"cell": {"a": 6.77, "b": 8.768, "c": 7.821, "beta": 91.11}, "sites": [["Na", "2a", 0, 0, 0], ["Na", "2e", 0.0261, 0.25, 0.4726], ["Na", "2e", 0.331, 0.25, 0.8393], ["Na", "4f", 0.3436, 0.5202, 0.335], ["In", "2e", 0.6391, 0.25, 0.1765], ["S", "2e", 0.2714, 0.25, 0.1788], ["S", "2e", 0.7596, 0.25, 0.8798], ["S", "4f", 0.233, 0.5187, 0.6716]], "relaxed_in": "r²SCAN", "starting_structure": "a calculated one from the Materials Project"}, "values": {"gap_slope_with_pressure_meV_per_GPa": 18.6, "gap_slope_with_log_volume_eV": -0.47, "least_direct_gap_slope_with_log_volume_eV": -0.47, "hydrostatic_bulk_modulus_GPa": 25.5}, "ground_state": {"method": "r²SCAN", "program": "dft", "energy_above_hull_meV_per_atom": 0, "band_gap_eV": 2.6, "magnetic_order": "none"}, "notes_on_the_results": {"notes": ["With 2% less and more volume (steps of 0.02 in ln V), and the shape and atoms relaxed, the pressure changes by +0.53 and −0.49 GPa, which is a bulk modulus of 25.5 GPa. Each 1% of volume changes a by 0.59%, b by 0.12% and c by 0.29%, and the angles too.", "The r²SCAN gap changes by +10 meV when squeezed and by −9 meV when stretched, so dE/d ln V is −0.47 eV and dE/dP is 18.6 meV per GPa.", "The gap stays direct, so the least direct gap has nearly the same slope.", "A slope of under 1 eV in the volume is within the method's error, so even its sign is unsure."]}, "run_times": {"this_property": ["r²SCAN relaxation in a fixed cell, 9 runs (20 atoms, 90 k-points): from 13 s (1 step) to 36 s (4 steps) on 16 vCPUs (AMD EPYC), summing to 3.3 min.", "r²SCAN single point with band energies, 3 runs (20 atoms, 24 k-points): from 10 s (bands at 36 k-points) to 13 s (bands at 56 k-points) on 16 vCPUs (AMD EPYC), summing to 34 s.", "Together these used 62 vCPU-minutes."]}}